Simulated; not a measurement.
{"formula": "SnB4O7", "space_group": "Pmn2_1", "property": "point defect", "of": {"defect": "Be on B's site", "site": ["B", "4b", 0.2489, 0.8238, 0.9143]}, "method": {"name": "r²SCAN supercell at one k-point, searched from several starting structures in PBEsol, corrected for its size, and set against HSE06's band edges", "program": "VASP 6.6.1, with our DFT code for the band edges and the permittivity, and pydefect 0.10.1 for the correction", "known_error": "Twenty-four acceptors' levels were 0.26 eV from measured ones on average, and mostly too deep, and localised holes were up to 0.8 eV too deep; formation energies were 0.5 eV off for Schottky and Frenkel pairs, nearly all in halides, and a like calculation of neutral oxygen vacancies was 0.8 eV off."}, "notes": ["The remaining notes are on the crystal's structure and ground state.", "The measured crystal that matches it was made under high pressure, and may be only metastable at normal pressure.", "The gap in r²SCAN is typically 20 to 30% too narrow, by our tests."], "caution": "Some of these results are doubtful; see the notes after them.", "values": {"host_band_gap_eV": 4.79, "stable_charges": [0, -1], "further_charges_may_be_stable": true, "transition_levels": [{"charges": "0/-1", "above_valence_band_eV": 1.01, "below_conduction_band_eV": 3.78, "kind": "hole localised at the defect"}], "formation_energy_with_fermi_level_at_valence_band_top_eV": {"0": 1.23, "-1": 2.24}, "formation_energy_with_fermi_level_in_mid_gap_eV": -0.16, "growth_for_these_energies": {"favours_the_defect": "most", "chemical_potentials_from_elements_at_0_K_eV": {"Be": -3.53, "B": -2.36}, "in_equilibrium_with": ["solid Sn₃B₄O₉ from OQMD", "solid SnO₂ from the Materials Project", "solid BeB₂O₄ from our own calculations"]}, "unpaired_electrons": {"0": 1, "-1": 0}, "capture_of_a_carrier": {"charge_before": 0, "captures": "electron", "zero_phonon_line_eV": 3.78, "relaxation_energy_eV": 1.15, "mean_phonon_energy_meV": 86, "huang_rhys_factor": 13.4, "classical_barrier_to_nonradiative_capture_eV": 1.51, "emission_peak_if_radiative_eV": 2.63, "emission_width_at_300_K_eV": 0.76}}, "structure": {"cell": {"a": 10.872, "b": 4.451, "c": 4.237}, "sites": [["Sn", "2a", 0, 0.1705, 0], ["B", "4b", 0.1227, 0.6721, 0.445], ["B", "4b", 0.2489, 0.8238, 0.9143], ["O", "2a", 0, 0.768, 0.3361], ["O", "4b", 0.1382, 0.7273, 0.7744], ["O", "4b", 0.143, 0.3591, 0.3645], ["O", "4b", 0.2189, 0.8713, 0.2684]], "relaxed_in": "r²SCAN", "starting_structure": "a measured one from the Crystallography Open Database"}, "ground_state": {"method": "r²SCAN", "program": "our DFT code", "energy_above_hull_meV_per_atom": 0, "magnetic_order": "none"}, "notes_on_the_results": {"notes": ["Charges from +1 to −1 were calculated, in a supercell of 120 atoms whose images lie 9.6 Å apart. There, at one mean-value k-point, away from Γ, VASP relaxed ten defect structures with PBEsol, and then, with r²SCAN, the best at each charge that the defect held. A relaxation stops, often at its first step in the second functional, once it is predicted to gain under 4 meV more in the first or 8 meV in the second, and that gain is counted. One that runs out of steps may have up to 50 meV left. The size correction (after Kumagai and Oba) uses a static permittivity of 13 to 27 by axis. Of two sites it is on the one that is lowest at a charge of −1, by 0.24 eV in PBEsol. Its other charges were started only there, and on another site its levels may differ.", "Aligned by the mean electrostatic potential, HSE06's valence-band top lies 0.54 eV below r²SCAN's, and its conduction-band bottom 0.20 eV above r²SCAN's, whose gap is 4.05 eV with the supercell's settings. These values leave out spin–orbit coupling, which narrows the ground state's gap by 0.05 eV. Unless it is said below, a deep level stays put while those edges move, so its depth changes by that edge's shift.", "At the level (0/−1) the hole is localised on a single Sn (one with 5 O neighbours). Its energy is taken from the orbital that it empties, in the distorted cell with that orbital filled, since r²SCAN would spread it out, and moves with the valence-band top from r²SCAN to HSE06. It isn't known whether the defect can turn positive, since no starting structure put a second hole into the first one's distortion.", "At a charge of −1, it has 4 O at 1.55 to 1.65 Å, where B had 4 O at 1.41 to 1.55 Å. At a charge of 0 the defect has the localised hole. 51% of its orbital is on one Sn, with 33% in all on four O nearby. The Sn's 5 bonds to O, of 2.27 to 2.56 Å, shorten by between 0.09 and 0.20 Å. The Sn moves 0.25 Å relative to those neighbours.", "At a charge of 0 the defect can capture an electron from the conduction-band bottom, which frees 3.78 eV. The atoms then move, by 3.0 amu^½ Å in mass-weighted distance, and give 1.15 eV to phonons, so the emission peaks at 2.63 eV. Of that relaxation, 0.38 eV is the correction for the cell's size, mostly for the ions' polarisation beyond it. The motion and its forces are only those within the cell. By the forces that set off that motion, the phonons' mean energy is 86 meV, and so the Huang–Rhys factor is 13. That makes the band 0.74 eV wide at half its height in the cold, and 0.76 eV at 300 K. The two states' parabolas cross 1.5 eV up, which is the classical barrier to capture without light. Any error in HSE06's gap passes into these energies. Stiff modes rule the phonons' mean energy, so the Huang–Rhys factor is a lower bound. In our tests in GaN, this method's emission peaks were 0.15 to 0.9 eV too low.", "By this method a hole also traps itself in the perfect crystal, by 0.60 eV, so no more than the rest of its depth binds it to the defect.", "O₂ is taken as no richer than at 1000 K and 1 bar, and all else is at 0 K. With the Fermi level less than 2.55 eV below the conduction-band bottom its energy is below zero, so it would form until it had pushed the Fermi level back.", "Only the nearest neighbours are listed, so longer bonds may be left out. HSE06 often makes so wide a gap too narrow, by a few tenths of an eV or, in the widest, by over 2 eV, so levels may lie further from one edge or both than is given, and one just inside the true gap may be missed. The edges' error also passes into the formation energies of charged states, and of those with a shallow or localised carrier."]}, "run_times": {"this_property": ["Our DFT code, r²SCAN single point (24 atoms, 60 k-points): 15 s on 4 vCPUs (AMD EPYC).", "Our DFT code, HSE06 single point with band energies (24 atoms, 36 k-points, bands at 1 k-point): 51 s on 16 vCPUs (AMD EPYC).", "Our DFT code, r²SCAN single point with band energies (24 atoms, 147 k-points, bands at 4 k-points): 25 s on 4 vCPUs (AMD EPYC).", "Our DFT code, r²SCAN DFPT Γ-point phonons, permittivity and Born charges with their ground state (24 atoms, 60 k-points, further k-points of its own for the field's response): 56 s on 16 vCPUs (AMD EPYC).", "pydefect, finite-size charge corrections, 17 runs: 2 to 8 s each on 4 vCPUs (AMD EPYC), summing to 58 s.", "Its runs, timed or not, include those on the perfect crystal, and any on an element, but not those behind its hull of competing phases."]}}